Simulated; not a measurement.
{"film": "amorphous In–Ga–Zn oxide (In:Ga:Zn = 2:1:3)", "defect": "one added H", "method": "Plane-wave PAW DFT in VASP 6.6.1, with the potentials In_d, Ga_d_GW, Zn, O and H, at 450 eV, in a periodic amorphous cell of about 72 metal atoms, made self-consistent at the one k-point (¼, ¼, ¼). Each run begins with a rough one in PBEsol, which in a charged cell gives a BRMIX warning, as it starts from neutral atoms. Every run is a single point at a structure that r²SCAN relaxed in our DFT code, in a cell that a learned potential had quenched. A defect's structure is a minimum from a search about one site. It needn't be the lowest there, nor its charge the stable one. The cell has one defect for about 100 O, and a uniform background cancels any charge. Its O are matched to the perfect film's by the least movement, which also names any vacant site, and a distance from the defect is from the nearest of that site and its H. r²SCAN and LAK are meta-GGAs, and HSE06 is a screened hybrid. A quadrupole coupling, as NMR sees it, is C_Q = eQV_zz/h, where V_zz is the largest principal value in size of the electric field gradient at the nucleus, with the atoms at rest and no spin. η is that tensor's asymmetry, from 0 to 1, and near 1 the sign of C_Q means little. Q is 2.85783 for ²H, −25.58 for ¹⁷O, 772 for ¹¹⁵In, 107 for ⁷¹Ga and 122 for ⁶⁷Zn, in mb (Pyykkö, Mol. Phys. 116, 1328, 2018), the last good to 8%. The cores are frozen, so their polarisation is left out. The atoms described are any H, any hydroxyl's O, the nearest metal to any H on metal and, where electrons are trapped, the nearby metal or pair of metals whose spheres gain most s electrons in r²SCAN. Beside an H, those must also match the metals that hold the electrons in our DFT code. If that leaves no O or no metal, the most changed one is added, which is that within 4 Å whose 1s level the defect moves most, up or down. In, Ga and Zn count as bonded to O within 2.65, 2.35 and 2.5 Å, and to H within 2.45, 2.2 and 2.25, and H to O within 1.3.", "film's_making": "The film is modelled by 7 cubic, periodic and stoichiometric cells of 162 atoms, with no surface and no hydrogen of their own. A learned potential cooled each from a melt, at 10 K/ps from 1,900 to 700 K, at no pressure. 3 more of this film's cells were dropped for beginning to crystallise. r²SCAN relaxed the cells to zero pressure, though a cube keeps a shear stress of about 1 GPa, and aged them: it put a vacancy (neutral, and +2) or a proton at each O, or a hydride beside each metal atom, relaxed, undid that and relaxed again, and kept any form that was over 0.04 eV lower with no O–O or metal–metal bond. A wider search can still find lower ones. A sputtered or ALD film isn't made so, and its structure may differ.", "known_errors": "Against PySCF's r²SCAN with all electrons in 11 small molecules, the gradients at In, Ga and Zn were on average 10 to 12% too small with the usual potentials, and 2 to 4% with semicore ones, which free the next s and p shells. With either they were about 4% too small at O, and 3% too large at H. In four cells of amorphous InGaZnO₄, semicore potentials raised In's by 10%, Ga's by 9% and Zn's by 4%. No value here is corrected for that. In five defects' cells with the usual potentials, a cutoff of 600 eV or four k-points moved an element's in r²SCAN by under 1% on average. No larger cell was tried, and no second code has repeated a film.", "lab_check": "Against seven measured couplings of Zn, Ga and O in crystalline oxides and hydroxides, r²SCAN's median miss was 20%, which misses our bar of 15%, LAK's 20% and HSE06's 18%. r²SCAN's were 20 to 26% too small at three Ga, 43% at the one Zn, and up to 17% too large at three O. With semicore potentials, which we tried afterwards, its median miss was 18%. We found none at In or H, or in a film.", "series": "Quadrupole couplings: added H atoms in amorphous In–Ga–Zn oxide (In:Ga:Zn = 2:1:3)", "cell": {"name": "cell 5, site 106", "atoms_with_no_defect": "In24 Ga12 Zn36 O90", "side_Å": 12.71, "film's_density_g/cm³": 6.06}, "charge": "−1", "hydrogen_is": "a hydroxyl", "atoms_within_4_Å_of_the_defect_or_described_below,_by_their_numbers_in_this_cell,_xyz_in_Å": "H 162: 0.00 0.00 0.00; O 106: 0.50 -0.01 0.86; O 116: -0.94 -0.09 -1.48; Zn 44: -1.44 -0.10 1.93; Ga 26: -0.02 1.46 -1.92; In 18: 1.14 -2.06 1.10; O 113: -2.21 1.21 0.79; O 145: 0.73 2.61 -0.54; In 22: 1.48 1.97 1.38; O 157: 1.77 0.63 -2.17; O 132: 1.09 -2.37 -1.26; Zn 43: -2.85 0.44 -0.83; Zn 42: 2.56 -0.98 -1.36; O 147: -0.87 -2.21 2.02; In 5: -0.41 -1.84 -2.65; O 85: 3.14 -1.43 0.52; Zn 47: -1.73 3.01 1.09; O 123: 3.26 1.86 0.04; O 134: -0.40 0.14 3.74; O 156: -0.13 3.02 2.32; O 97: 2.36 0.79 2.97; In 10: -0.74 3.56 -3.38", "about_this_form": ["Its H is bonded as at charge +1, and metals nearby trap the two further electrons. Except in Ga-rich films with no In, such forms nearly always lie over their site's form at +1 in HSE06, even with the Fermi level at the conduction edge."], "nuclei": [{"nucleus": "²H of atom 162", "is": "a hydroxyl's H", "neighbours_(and_how_many_O_each_metal_has)": "nearest O at 0.993 and 1.76 Å; its O has In at 2.16 Å (6 O), Zn at 2.21 Å (5 O), In at 2.27 Å (6 O)", "C_Q_MHz": {"r²SCAN": 0.21, "LAK": 0.208, "HSE06": 0.211}, "η": {"r²SCAN": 0.06, "LAK": 0.06, "HSE06": 0.06}}, {"nucleus": "¹⁷O of atom 106", "is": "a hydroxyl's O", "neighbours_(and_how_many_O_each_metal_has)": "In at 2.16 Å (6 O), Zn at 2.21 Å (5 O), In at 2.27 Å (6 O); H at 0.993 Å", "from_the_defect_Å": 0.99, "in_the_perfect_film": "Ga at 1.87 Å (5 O), In at 2.14 Å (6 O), Zn at 2.22 Å (5 O), In at 2.25 Å (6 O)", "moved_from_there_Å": 0.2, "in_the_perfect_film_in_r²SCAN": {"C_Q_MHz": 3.15, "η": 0.58}, "C_Q_MHz": {"r²SCAN": -4.57, "LAK": -4.89, "HSE06": -4.57}, "η": {"r²SCAN": 0.85, "LAK": 0.74, "HSE06": 0.92}}, {"nucleus": "⁷¹Ga of atom 26", "is": "a metal with a share of the trapped electrons", "neighbours": "O at 1.85, 1.95 and 1.98 Å; nearest metal In at 2.66 Å", "from_the_defect_Å": 2.41, "in_the_perfect_film": "O at 1.81, 1.87, 1.88, 2.09 and 2.24 Å; nearest metal Zn at 2.95 Å", "moved_from_there_Å": 1.29, "s_electrons_gained_in_r²SCAN": 0.13, "in_the_perfect_film_in_r²SCAN": {"C_Q_MHz": -28.6, "η": 0.8}, "C_Q_MHz": {"r²SCAN": 25.5, "LAK": 26.5, "HSE06": 26.3}, "η": {"r²SCAN": 0.76, "LAK": 0.77, "HSE06": 0.79}}, {"nucleus": "¹¹⁵In of atom 10", "is": "a metal with a share of the trapped electrons", "neighbours": "O at 2.15, 2.19, 2.24 and 2.24 Å; nearest metal Ga at 2.66 Å", "from_the_defect_Å": 4.97, "in_the_perfect_film": "O at 2.04, 2.10, 2.10 and 2.12 Å; nearest metal Zn at 2.99 Å", "moved_from_there_Å": 0.45, "s_electrons_gained_in_r²SCAN": 0.06, "in_the_perfect_film_in_r²SCAN": {"C_Q_MHz": -275, "η": 0.97}, "C_Q_MHz": {"r²SCAN": 237, "LAK": 244, "HSE06": 254}, "η": {"r²SCAN": 0.94, "LAK": 0.99, "HSE06": 0.96}}], "other_atoms_within_4_Å": {"columns": "the atom (and its neighbours), its distance from the defect in Å, C_Q in MHz in the perfect film in r²SCAN, the same here in r²SCAN, LAK and HSE06, and η here in r²SCAN", "rows": ["O 116 (InGaZn) 1.76 4.26 3.86 3.65 4.08 0.69", "Zn 44 (5 O) 2.41 -23.3 -24.9 -25.3 -26.1 1.00", "In 18 (6 O) 2.60 -184 -168 -165 -176 0.84", "O 113 (Zn3, was GaZn3) 2.64 2.73 5.86 5.51 5.98 0.12", "O 145 (In3Ga) 2.76 -3.37 -3.11 -3.00 -3.09 0.83", "In 22 (6 O) 2.82 114 155 156 164 0.44", "O 157 (InGaZn2) 2.87 2.40 -3.40 -3.28 -3.45 0.42", "O 132 (In3Zn) 2.90 2.94 2.80 2.55 3.01 0.57", "Zn 43 (4 O) 3.00 -19.6 -25.2 -25.5 -26.4 0.50", "Zn 42 (4 O) 3.06 -19.0 -16.1 -16.6 -17.1 0.71", "O 147 (InGaZn2) 3.12 3.39 3.52 3.27 3.70 0.71", "In 5 (5 O) 3.26 288 309 305 324 0.67", "O 85 (In2Zn2) 3.49 2.17 1.98 1.78 2.13 0.72", "Zn 47 (4 O) 3.64 21.7 -19.9 -20.1 -21.0 0.92", "O 123 (In3Zn) 3.75 2.33 2.63 2.55 2.65 0.54", "O 134 (GaZn3) 3.76 4.15 4.35 4.12 4.46 0.81", "O 156 (In2Zn2) 3.81 -1.80 -2.00 -1.89 -2.19 0.63", "O 97 (InGaZn2) 3.87 -1.85 -2.09 -2.03 -2.18 0.86"]}, "run_times": ["r²SCAN ground state, with core levels and field gradients, in VASP, 2 runs (162 to 163 atoms): 460 to 600 s each on 16 vCPUs (AMD EPYC, Intel Xeon).", "LAK ground state, with core levels and field gradients, in VASP (163 atoms): 891 s on 16 vCPUs (AMD EPYC).", "HSE06 ground state, with core levels and field gradients, in VASP (163 atoms): 3,227 s on 16 vCPUs (AMD EPYC)."]}